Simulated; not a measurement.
{"formula": "Ag2Au8Ge", "space_group": "P4/mmm", "property": "relaxed structure and formation energy", "method": {"name": "r²SCAN", "program": "dft", "known_error": "On alloys and other crystals with few anions or none in our tests, it missed measured formation enthalpies by 0.05 eV per atom and volumes by 1.5% on average. Its competing phases and elements may have used any of our builds. Put on one zero, their energies agreed within 0.13 meV per atom in nine of ten, but about one magnetic run in fifty ended in another state."}, "notes": ["A learned potential took the relaxation's first steps, and DFT finished it. No distortion of lower symmetry was looked for, except any that an order of spins or orbitals brings, so the crystal may be unstable against one.", "The values with spin–orbit coupling rest on a further run, with no atom moved. All the others leave it out.", "The hull is built from a list of measured and predicted phases of these elements, in the same method. Most of those were relaxed by a learned potential and then loosely by DFT, which in a few left the potential's cell as it was.", "In our tests the cohesive energies of 22 transition metals missed by 0.4 eV per atom on average, and a compound carries its elements' errors in proportion.", "The states at the Fermi level are averaged over about 0.1 eV.", "A label such as Au1 counts that element's sites, in the structure's order.", "The formation energy is relative to fcc Ag, fcc Au and diamond Ge.", "Our list of phases has no other structure of this formula, so none was compared."], "values": {"formation_energy_eV_per_atom": 0.004, "energy_above_hull_meV_per_atom": 47, "cohesive_energy_eV_per_atom": 3.36, "band_gap_eV": 0.0, "states_at_fermi_level_per_eV_per_atom": 0.29, "unenhanced_sommerfeld_coefficient_mJ_per_K2_per_mol_of_atoms": 0.69, "density_g_per_cm3": 15.65, "volume_Å3_per_atom": 17.98, "magnetic_order": "none", "formation_energy_with_spin_orbit_eV_per_atom": 0.005, "band_gap_with_spin_orbit_eV": 0.0, "states_at_fermi_level_with_spin_orbit_per_eV_per_atom": 0.3, "dimensions_of_bonding": 3, "is_polar": false, "nearest_neighbours_Å": {"Au–Ge": 2.65, "Au–Au": 2.9, "Ag–Au": 2.91}, "neighbours": {"Ag": "12 Au (4 at 2.91 and 8 at 2.93 Å) [cuboctahedron]", "Au1": "8 Au (4 at 2.90 and 4 at 2.93 Å) and 4 Ag at 2.91 Å [cuboctahedron]", "Au2": "8 Au (4 at 2.90 and 4 at 2.94 Å) and 4 Ag at 2.93 Å [cuboctahedron]", "Au3": "2 Ge at 2.65 Å (103° apart), 2 Ag at 2.93 Å and 7 Au (4 at 2.93, 2 at 2.94 and 1 at 3.28 Å)", "Ge": "8 Au at 2.65 Å [cube]"}, "shortest_distances_of_other_pairs_Å": {"Ag–Ge": 3.71}, "lowest_mixture_of_other_formulas": [{"formula": "AgAu3", "space_group": "Pm-3m", "share_of_atoms": 0.582, "formation_energy_eV_per_atom": -0.06, "structure_is_from": "the Materials Project"}, {"formula": "AgAu8", "space_group": "I4/mmm", "share_of_atoms": 0.327, "formation_energy_eV_per_atom": -0.028, "structure_is_from": "Alexandria"}, {"formula": "Ge", "share_of_atoms": 0.091}], "energy_above_that_mixture_meV_per_atom": 47}, "structure": {"cell": {"a": 4.149, "c": 11.49}, "sites": [["Ag", "2g", 0, 0, 0.3228], ["Au", "2e", 0, 0.5, 0.5], ["Au", "2h", 0.5, 0.5, 0.3241], ["Au", "4i", 0, 0.5, 0.1429], ["Ge", "1a", 0, 0, 0]], "relaxed_in": "r²SCAN", "before_relaxation": {"source": "a calculated one from the Alexandria database", "space_group": "P4/mmm", "cell": {"a": 4.181, "c": 11.68}, "sites": [["Ag", "2g", 0, 0, 0.3234], ["Au", "2e", 0, 0.5, 0.5], ["Au", "2h", 0.5, 0.5, 0.3237], ["Au", "4i", 0, 0.5, 0.1434], ["Ge", "1a", 0, 0, 0]]}}, "notes_on_the_results": {"notes": ["No lower state came from starting with parallel spins."]}, "run_times": {"relaxation_and_ground_state": ["The learned potential PET-MAD, first guess at the structure, which DFT may not use (11 atoms): 9 s on 4 vCPUs (AMD EPYC).", "r²SCAN single point, 5 runs (11 atoms): from 19 s (243 k-points, light settings) to 47 s (432 k-points) on 4 vCPUs (Intel Xeon), summing to 2.6 min.", "r²SCAN relaxation (11 atoms, 196 k-points, 7 steps): 15 s on 16 vCPUs (Intel Xeon).", "r²SCAN single point with band energies (11 atoms, 256 k-points, bands at 121 k-points): 21 s on 16 vCPUs (Intel Xeon).", "r²SCAN single point with density of states (11 atoms, 147 k-points, 1,176-point k-mesh for the density of states): 11 s on 16 vCPUs (Intel Xeon).", "r²SCAN+SOC single point with density of states (11 atoms, 147 k-points, 1,176-point k-mesh for the density of states): 29 s on 16 vCPUs (Intel Xeon).", "Together these used 31 vCPU-minutes."]}}